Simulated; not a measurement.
{"formula": "La2Pt4In3", "space_group": "Cmce", "property": "relaxed structure and formation energy", "method": {"name": "r²SCAN", "program": "our DFT code", "known_error": "On alloys and other crystals with few anions or none in our tests, it missed measured formation enthalpies by 0.05 eV per atom and volumes by 1.5% on average. Its competing phases and elements may have used any of our builds. Put on one zero, their energies agreed within 0.13 meV per atom in nine of ten, but about one magnetic run in fifty ended in another state."}, "notes": ["A learned potential took the relaxation's first steps, and DFT finished it. No distortion of lower symmetry was looked for, except any that an order of spins or orbitals brings, so the crystal may be unstable against one.", "The values with spin–orbit coupling rest on a further run, with no atom moved. All the others leave it out. In our tests on six compounds, our DFT code and VASP differed by 0.01 eV per atom on average in the coupling's effect on the formation energy.", "The hull is built from a list of measured and predicted phases of these elements, in the same method. Most of those were relaxed by a learned potential and then loosely by DFT, which in a few left the potential's cell as it was.", "In our tests the cohesive energies of 22 transition metals missed by 0.4 eV per atom on average, and a compound carries its elements' errors in proportion.", "The states at the Fermi level are averaged over about 0.1 eV.", "A label such as Pt1 counts that element's sites, in the structure's order.", "The formation energy is relative to double hcp La, fcc Pt and tetragonal In.", "Our list of phases has no other structure of this formula, so none was compared."], "structure": {"cell": {"a": 6.028, "b": 17.013, "c": 7.564}, "sites": [["La", "8f", 0, 0.1032, 0.4137], ["Pt", "8e", 0.25, 0.4291, 0.25], ["Pt", "8f", 0, 0.1675, 0.0261], ["In", "4a", 0, 0, 0], ["In", "8e", 0.25, 0.265, 0.25]], "relaxed_in": "r²SCAN", "before_relaxation": {"source": "a calculated one from the Alexandria database", "space_group": "Cmce", "cell": {"a": 6.06, "b": 17.165, "c": 7.584}, "sites": [["La", "8f", 0, 0.1028, 0.4132], ["Pt", "8e", 0.25, 0.4287, 0.25], ["Pt", "8f", 0, 0.1662, 0.0276], ["In", "4a", 0, 0, 0], ["In", "8e", 0.25, 0.2646, 0.25]]}}, "values": {"formation_energy_eV_per_atom": -0.947, "energy_above_hull_meV_per_atom": 31, "cohesive_energy_eV_per_atom": 5.14, "band_gap_eV": 0.0, "states_at_fermi_level_per_eV_per_atom": 0.5, "unenhanced_sommerfeld_coefficient_mJ_per_K2_per_mol_of_atoms": 1.19, "density_g_per_cm3": 12.01, "volume_Å3_per_atom": 21.55, "magnetic_order": "none", "formation_energy_with_spin_orbit_eV_per_atom": -0.919, "band_gap_with_spin_orbit_eV": 0.0, "states_at_fermi_level_with_spin_orbit_per_eV_per_atom": 0.48, "dimensions_of_bonding": 3, "is_polar": false, "nearest_neighbours_Å": {"Pt–In": 2.7, "La–Pt": 3.01}, "neighbours": {"La": "7 Pt at 3.01 to 3.55 Å, 7 In at 3.37 to 3.71 Å and 3 La (1 at 3.75 and 2 at 3.90 Å)", "Pt1": "3 In (2 at 2.70 and 1 at 2.79 Å), 4 La (2 at 3.01 and 2 at 3.55 Å) and 4 Pt (2 at 3.01 and 2 at 3.06 Å)", "Pt2": "5 In (2 at 2.81, 2 at 2.82 and 1 at 2.86 Å), 2 Pt at 3.06 Å and 3 La (1 at 3.13 and 2 at 3.24 Å)", "In1": "6 Pt (4 at 2.70 and 2 at 2.86 Å) and 6 La (4 at 3.55 and 2 at 3.59 Å) [icosahedron]", "In2": "5 Pt (1 at 2.79, 2 at 2.81 and 2 at 2.82 Å), 2 In at 3.01 Å and 4 La (2 at 3.37 and 2 at 3.71 Å)"}, "lowest_mixture_of_other_formulas": [{"formula": "LaPt2In2", "space_group": "P2_1/m", "share_of_atoms": 0.764, "formation_energy_eV_per_atom": -0.937, "structure_is_by_analogy": true}, {"formula": "La7Pt16", "space_group": "I-42m", "share_of_atoms": 0.16, "formation_energy_eV_per_atom": -1.148, "structure_is_by_analogy": true}, {"formula": "La3Pt4In4", "space_group": "Immm", "share_of_atoms": 0.076, "formation_energy_eV_per_atom": -1.033, "structure_is_from": "Alexandria"}], "energy_above_that_mixture_meV_per_atom": 31}, "notes_on_the_results": {"notes": ["The relaxed crystal is itself among the listed phases, one from Alexandria.", "No lower state came from starting with parallel spins."]}, "run_times": {"relaxation_and_ground_state": ["The learned potential PET-MAD, first guess at the structure, which DFT may not use (18 atoms): 18 s on 4 vCPUs (AMD EPYC).", "Our DFT code, r²SCAN single point, 4 runs (18 atoms): from 19 s (24 k-points, spin-polarised) to 50 s (96 k-points, spin-polarised, light settings) on 4 vCPUs, summing to 2.3 min.", "Our DFT code, r²SCAN single point (18 atoms, 96 k-points, spin-polarised, light settings): 14 s on 16 vCPUs (AMD EPYC).", "Our DFT code, r²SCAN relaxation (18 atoms, 120 k-points, 5 steps): 36 s on 4 vCPUs (AMD EPYC).", "Our DFT code, r²SCAN single point with band energies (18 atoms, 144 k-points, bands at 116 k-points): 59 s on 4 vCPUs (AMD EPYC 9R45).", "Our DFT code, r²SCAN single point with density of states (18 atoms, 48 k-points, 384-point k-mesh for the density of states): 38 s on 4 vCPUs (Intel Xeon 6975P-C).", "Our DFT code, r²SCAN+SOC single point with density of states (18 atoms, 48 k-points, 384-point k-mesh for the density of states): 5 s on one H100 GPU.", "Together these used 23 vCPU-minutes and 5 s of an H100."]}}